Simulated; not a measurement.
{"formula": "Li3BO3", "space_group": "P2_1/c", "property": "the electronic and static permittivities, Born charges and optical vibrations at Γ", "method": {"name": "the dielectric response, starting from the crystal as relaxed in HSE06", "program": "our DFT code", "run_in": "HSE06", "as_run": ["Our DFT code calculated the response to a field and the vibrations at Γ by perturbation theory in HSE06, for the relaxed crystal. The force constants come from a coarser k-mesh than usual, and are corrected by the change that r²SCAN shows between the two."], "by_quantity": ["birefringence: HSE06, of the electrons alone, at long wavelengths; in size", "refractive index: HSE06, of the electrons alone, at long wavelengths"], "in_general": "Perturbation theory gives the electronic permittivity and, except in most magnets, the Born charges. Where it can't take the ground state's functional, another stands in. Harmonic vibrations give the ions' part. Against measurements, r²SCAN's electronic permittivity was typically 5% off (HSE06's 2%), at worst 31% high or 66% low, and the top frequency 3%. Across 120 crystals, r²SCAN's static permittivity was typically 4% off below 20, and 21% above. Our DFT code gives the electrons' response and force constants. A repeat uses VASP. Our own scripts take slopes where runs give only forces or Berry phases, impose symmetry and sum rules, find the modes, and apply Gonze and Lee's formulas."}, "notes": ["Our DFT code calculated the response to a field and the vibrations at Γ by perturbation theory in HSE06, for the relaxed crystal. The force constants come from a coarser k-mesh than usual, and are corrected by the change that r²SCAN shows between the two."], "values": {"electronic_permittivity": 2.48, "static_permittivity": 6.8, "refractive_index": 1.574, "birefringence": 0.07, "lowest_optical_vibration_at_Γ_in_cm⁻¹": 124, "highest_vibration_at_Γ_without_the_longitudinal_shift_in_cm⁻¹": 1408, "highest_vibration_at_Γ_with_the_longitudinal_shift_in_cm⁻¹": 1427}, "structure": {"cell": {"a": 3.254, "b": 9.127, "c": 8.288, "beta": 101.31}, "sites": [["Li", "4e", 0.01, 0.231, 0.4833], ["Li", "4e", 0.2247, 0.0233, 0.8878], ["Li", "4e", 0.4068, 0.5727, 0.8672], ["B", "4e", 0.3017, 0.1864, 0.2455], ["O", "4e", 0.1401, 0.173, 0.7205], ["O", "4e", 0.271, 0.0936, 0.1122], ["O", "4e", 0.4711, 0.1379, 0.4009]], "relaxed_in": "HSE06", "starting_structure": "a measured one from the Crystallography Open Database"}, "notes_on_the_results": {"notes": ["Electronic permittivity ε∞, with the ions held: 2.49 along b, and from 2.36 to 2.58 in the plane of a and c, with a mean of 2.48. Well below the gap and above the vibrations, the mean gives a refractive index of 1.574, and the birefringence is 0.070.", "Born charges in e, as means over directions, with their range over an element's sites: Li +0.99 to +1.06, B +1.90, O −1.66 to −1.64.", "Static permittivity, with the ions free and the cell held: 6.30 along b, and from 5.46 to 8.78 in the plane of a and c, with a mean of 6.84. Of the 4.37 that the ions add to the mean, 0.60 comes from the vibration at 199 cm⁻¹ (kinetic energy 55% O and 44% Li), 0.56 from that at 385 cm⁻¹ (81% Li and 15% O) and 0.51 from that at 475 cm⁻¹ (84% Li and 15% O). The polar vibrations' mean frequency, weighted by what each adds and taken over inverse squares, is 330 cm⁻¹. That leaves out those under 181 cm⁻¹, which together add only 0.09.", "Optical vibrations at Γ, without the longitudinal shift, run from 124 to 1408 cm⁻¹, and number 81. The lowest one's kinetic energy is 67% O, 22% Li and 11% B, and the highest one's 71% B and 28% O. With the field that a long polar wave brings, the highest frequency in any direction is 1427 cm⁻¹."]}, "run_times": {"this_calculation": ["Our DFT code, HSE06 DFPT Γ-point phonons with their ground state (28 atoms, 20 k-points): 6.1 min on 16 vCPUs (AMD EPYC).", "Our DFT code, r²SCAN DFPT Γ-point phonons with their ground state, 2 runs (28 atoms): 20 s (20 k-points) and 23 s (48 k-points) on 16 vCPUs (AMD EPYC).", "Our DFT code, HSE06 single point (28 atoms, 12 k-points): 29 s on 16 vCPUs (Intel Xeon).", "Our DFT code, HSE06 DFPT permittivity and Born charges with their ground state (28 atoms, 12 k-points): 7.5 min on 16 vCPUs (AMD EPYC).", "Together these used 4.0 vCPU-hours."]}}